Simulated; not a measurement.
{"material": "amorphous Ge₂₃Sb₁₁Ag₁₀Te₅₆", "family": "selector and phase-change alloys", "design": {"base": "Te", "second": "Ag", "second_percent": 10, "third": "Sb", "third_percent": 11, "fourth": "Ge", "fourth_percent": 23}, "nominal_atomic_percent": {"Ag": 10.0, "Ge": 23.0, "Sb": 11.0, "Te": 56.0}, "method": "One cell of this glass, which learned potentials quenched from the melt and DFT then relaxed. One cell's values scatter about the glass's. The melts were cooled under a load, which was chosen to bring six trial glasses near their measured densities. So fast a quench leaves more disorder than a real glass has, and the composition may really crystallise or unmix. VASP then calculated the cells in r²SCAN+rVV10 at one k-point, without spin. A cell counts as relaxed if no force is over 0.15 eV/Å. A learned potential proposes how the ions follow a strain or a field, and directions in which it slides are pinned. That can leave one cell's modulus a fifth too high. The moduli are Voigt's averages, an upper bound. Neighbours are counted within 0.4 Å of the sum of their covalent radii but not across four-membered rings, and their means are over the atoms. The mean bond length averages each kind of bond's median. The formation energy is from the elements' crystals and molecules, whose runs had their own cutoff and k-meshes, with no correction. The electrons' responses are plain r²SCAN's. The spectrum is of independent electrons on a finer mesh, with the empty bands raised by HSE06's shift. Tauc's line is fitted where α is 100,000 to 400,000 per cm. The index is at 1550 nm, from that spectrum alone. The index leaves out the defects' absorption, below the Tauc gap or under 0.25 eV in r²SCAN. A nearly gapless cell's index can be a fifth from the others'.", "check_against_measurements": {"summary": "Against measurements on chalcogenide films and glasses, this method's mean error, and its root-mean-square error in a change, were: density 3% low and 4% (32 cases, and 1 with no value); Young's modulus 14% low and 20% (32 cases); index 7% high and 11% (18 cases); dielectric constant κ 4% high and 24% (8 cases, and 2 with no value); Tauc gap 22% low and 29% (27 cases). Over amorphous materials of all sorts, they were 1% high and 2% for 50 bond lengths, and 1% high and 13% for 53 coordination numbers. Between like materials the Tauc gap did no better than predicting no change. There were too few cases to judge dielectric constant κ. No formation energy or thermal conductivity was compared.", "properties": {"density": {"bar": "met", "least_change_taken_as_resolved": "10%"}, "Young's modulus": {"bar": "missed, with an error in a change of 20%, against a bar of 13% and 44% for predicting no change", "least_change_taken_as_resolved": "22%"}, "refractive index": {"bar": "missed, with an error in a change of 11%, against a bar of 3.5% and 22% for predicting no change", "least_change_taken_as_resolved": "13%"}, "mean bond length": {"bar": "missed, with an error in a change of 2.7% among films, against a bar of 2% and 22% for predicting no change", "least_change_taken_as_resolved": "4%"}, "mean coordination number": {"bar": "missed, with an error in a change of 13% (15% among films), against a bar of 10% and 69% for predicting no change", "least_change_taken_as_resolved": "17%"}}, "failed": {"Tauc gap, between like materials": "an error in a change of 29%, against a bar of 9% and 24% for predicting no change"}}, "atoms_in_the_cell": {"Ag": 10, "Ge": 23, "Sb": 10, "Te": 55}, "density_g_per_cm3": 6.049, "youngs_modulus_gpa": 31.827, "mean_coordination": 3.245, "mean_bond_length_angstrom": 2.805, "formation_energy_ev_per_atom": 0.045, "refractive_index": 5.156, "tauc_gap_ev": 0.441, "bulk_modulus_gpa": 27.104, "shear_modulus_gpa": 12.201, "hse06_gap_between_levels_at_gamma_ev": 0.625, "failures": ["It gave no response to a field. The electrons didn't reach self-consistency."], "structure_from_the_learned_potential": {"cubic_cell_side_angstrom": 14.309, "positions_angstrom": {"Ag": [[5.684, 1.506, 13.15], [7.668, 8.962, 4.821], [1.043, 12.794, 4.848], [13.014, 10.612, 7.518], [6.402, 13.339, 1.407], [9.162, 14.056, 1.765], [3.453, 5.97, 2.912], [10.301, 2.716, 3.782], [3.495, 14.299, 4.77], [5.272, 7.615, 12.63]], "Ge": [[3.688, 13.898, 1.903], [11.662, 6.493, 4.209], [10.516, 2.12, 11.286], [8.732, 2.628, 7.611], [12.045, 4.264, 8.34], [13.901, 8.419, 3.192], [2.177, 9.672, 11.886], [12.554, 9.843, 11.228], [13.352, 13.513, 10.9], [8.502, 5.861, 1.252], [12.047, 10.853, 5.173], [3.227, 9.237, 0.105], [0.3, 4.683, 5.822], [5.754, 2.022, 3.439], [0.903, 2.788, 10.796], [0.861, 2.603, 7.185], [11.38, 14.094, 7.392], [9.26, 12.446, 12.408], [11.232, 7.971, 10.443], [9.972, 4.641, 11.635], [1.761, 2.601, 3.319], [11.663, 9.405, 1.539], [7.736, 6.538, 3.612]], "Sb": [[12.32, 5.311, 1.067], [7.802, 9.455, 1.145], [3.975, 9.936, 3.901], [7.966, 8.311, 8.681], [3.475, 8.233, 8.626], [4.523, 3.878, 10.34], [5.5, 6.594, 9.812], [1.366, 3.799, 13.306], [1.346, 12.728, 9.745], [0.089, 6.592, 13.31]], "Te": [[7.497, 11.152, 9.084], [9.502, 4.942, 8.962], [13.511, 13.557, 13.473], [10.498, 0.415, 13.309], [5.125, 7.863, 1.48], [3.102, 2.633, 5.603], [9.922, 3.654, 1.101], [12.605, 5.804, 10.942], [1.1, 0.173, 2.671], [2.589, 6.954, 11.771], [13.562, 9.59, 13.584], [8.982, 0.788, 9.615], [12.832, 6.384, 6.718], [10.793, 8.757, 8.004], [2.405, 6.273, 5.514], [9.941, 11.453, 0.782], [5.329, 12.193, 13.384], [5.792, 4.762, 3.97], [7.814, 1.244, 5.085], [3.335, 3.485, 1.462], [3.327, 11.717, 6.041], [10.4, 8.923, 4.123], [5.732, 13.723, 8.515], [6.003, 13.421, 5.756], [5.34, 8.547, 6.398], [6.895, 9.92, 12.763], [8.544, 11.162, 6.551], [5.874, 5.592, 7.074], [13.222, 2.839, 14.131], [11.414, 2.315, 6.409], [6.626, 11.178, 3.135], [6.717, 13.798, 11.533], [2.632, 11.348, 1.706], [8.802, 7.706, 11.352], [3.078, 0.776, 13.795], [1.629, 4.548, 8.944], [10.333, 7.37, 0.054], [9.442, 5.13, 5.023], [0.217, 9.524, 9.596], [11.637, 0.39, 2.872], [13.818, 3.886, 3.448], [13.656, 11.151, 3.091], [7.152, 3.559, 11.878], [6.394, 5.37, 13.938], [10.535, 13.079, 4.883], [1.527, 7.545, 1.476], [4.149, 10.452, 10.201], [1.861, 12.607, 12.814], [1.231, 8.79, 5.312], [11.251, 11.99, 10.33], [7.213, 1.656, 1.219], [12.835, 1.64, 9.948], [13.988, 13.243, 7.199], [2.584, 0.994, 9.827], [5.745, 2.814, 8.02]]}}, "structure_relaxed_by_dft": {"cubic_cell_side_angstrom": 14.448, "positions_angstrom": {"Ag": [[5.862, 1.432, 13.452], [7.924, 9.011, 5.126], [0.967, 12.738, 4.843], [13.069, 10.887, 7.655], [6.474, 13.425, 1.596], [9.438, 14.375, 1.869], [3.378, 5.85, 2.882], [10.086, 2.532, 3.551], [3.419, 14.39, 4.745], [5.199, 7.705, 12.543]], "Ge": [[3.739, 13.924, 1.995], [11.813, 6.512, 4.171], [10.597, 2.112, 11.413], [9.266, 2.366, 7.716], [12.289, 4.438, 8.425], [14.127, 8.41, 3.096], [2.053, 9.757, 11.86], [12.723, 10.033, 11.342], [13.553, 13.748, 10.996], [8.511, 6.096, 1.309], [12.28, 10.85, 5.178], [3.514, 9.265, 0.088], [0.282, 4.746, 5.724], [5.567, 2.158, 3.504], [0.918, 2.882, 10.83], [0.736, 2.696, 7.184], [11.535, 14.125, 7.425], [9.372, 12.496, 12.518], [11.284, 8.189, 10.551], [9.925, 4.684, 11.612], [1.806, 2.512, 3.355], [11.676, 9.656, 1.422], [7.887, 6.637, 3.825]], "Sb": [[12.19, 5.436, 0.945], [7.786, 9.522, 1.343], [4.042, 9.991, 4.076], [8.067, 8.385, 8.507], [3.488, 8.224, 8.602], [4.722, 4.036, 10.634], [5.589, 6.714, 9.858], [1.147, 3.782, 13.422], [1.363, 12.958, 9.761], [0.083, 6.574, 13.401]], "Te": [[7.726, 11.21, 9.146], [9.556, 4.823, 8.819], [13.819, 13.793, 13.589], [10.522, 0.367, 13.421], [5.209, 7.922, 1.812], [3.042, 2.568, 5.711], [9.812, 3.816, 0.891], [12.574, 5.948, 10.947], [1.075, 0.067, 2.707], [2.502, 7.069, 11.804], [13.699, 9.828, 13.699], [9.109, 0.67, 9.733], [13.024, 6.511, 6.696], [11.022, 8.794, 8.056], [2.461, 6.256, 5.525], [9.855, 11.676, 0.846], [5.447, 12.304, 13.632], [5.88, 4.869, 4.056], [7.932, 1.495, 5.587], [3.682, 3.243, 1.641], [3.328, 11.927, 6.074], [10.554, 8.963, 4.119], [5.681, 13.704, 8.756], [5.955, 13.683, 6.02], [5.435, 8.568, 6.462], [6.866, 9.966, 13.066], [8.497, 11.448, 6.573], [5.933, 5.47, 7.131], [13.005, 3.009, 13.994], [11.632, 2.254, 6.502], [6.723, 11.259, 3.289], [6.764, 13.899, 11.725], [2.722, 11.35, 1.774], [8.811, 7.768, 11.235], [3.209, 0.763, 14.057], [1.474, 4.63, 8.936], [10.378, 7.535, 14.391], [9.669, 4.997, 4.915], [0.221, 9.664, 9.682], [11.908, 0.474, 3.003], [14.144, 4.061, 3.246], [13.821, 11.18, 3.026], [7.062, 3.69, 12.291], [6.246, 5.722, 14.291], [10.773, 13.135, 4.85], [1.649, 7.536, 1.32], [4.114, 10.42, 10.222], [1.951, 12.79, 12.993], [1.313, 8.807, 5.207], [11.465, 12.188, 10.388], [7.27, 1.575, 1.482], [12.969, 1.721, 10.069], [14.195, 13.476, 7.237], [2.628, 1.07, 9.918], [5.862, 2.865, 8.339]]}}, "run_times": ["melt and quench on the learned potential PET-MAD-S 1.6 (with VASP's single points, to correct its pressure), 6 runs (98 to 102 atoms): 3,765 to 4,215 s each on 4 vCPUs (AMD EPYC, Intel Xeon).", "r²SCAN+rVV10 relaxation in VASP, 6 runs (98 to 102 atoms): 430 to 1,733 s each on 16 vCPUs (AMD EPYC, Intel Xeon).", "r²SCAN response to a field in VASP, with no result, 3 runs: 159 to 13,505 s each on 16 vCPUs (AMD EPYC, Intel Xeon).", "r²SCAN+rVV10 elastic constants in VASP, 6 runs (98 to 102 atoms): 586 to 1,242 s each on 16 vCPUs (AMD EPYC, Intel Xeon).", "HSE06 levels in VASP, 4 runs (98 to 102 atoms): 194 to 352 s each on 16 vCPUs (AMD EPYC, Intel Xeon).", "r²SCAN optical spectrum in VASP, 4 runs (98 to 102 atoms): 651 to 1,190 s each on 16 vCPUs (AMD EPYC, Intel Xeon).", "r²SCAN response to a field in VASP (98 atoms): 3,785 s on 16 vCPUs (AMD EPYC).", "r²SCAN+rVV10 force constants in VASP (98 atoms): 636 s on 16 vCPUs (AMD EPYC)."]}